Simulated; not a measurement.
{"formula": "Sr2Si5N8", "space_group": "Pmn2_1", "property": "Bader charges", "method": {"name": "r²SCAN, with Bader's analysis of the density", "program": "our DFT code", "known_error": "In our tests on over 100 crystals, our DFT code's and VASP's mean charges of an element differed by 0.01 e in the median, and by about 0.3 e at most, in perchlorates, where our DFT code's match a calculation with all the electrons."}, "notes": ["Sites are numbered by element in the order of the structure's list, and are given only where an element's atoms differ by 0.05 e or more.", "A Bader charge is not an oxidation state: in a salt it's usually smaller, and in an alloy it also counts how the atoms share the space.", "Our own script averages the atoms' charges, and gives any maximum of the density on a bond between two like atoms of a non-metal or metalloid to those atoms.", "The remaining notes are on the crystal's structure and ground state.", "The gap in r²SCAN is typically 20 to 30% too narrow, by our tests."], "structure": {"cell": {"a": 5.707, "b": 6.833, "c": 9.332}, "sites": [["Sr", "2a", 0, 0.1169, 0], ["Sr", "2a", 0, 0.1285, 0.3682], ["Si", "2a", 0, 0.5801, 0.9071], ["Si", "2a", 0, 0.5982, 0.4663], ["Si", "2a", 0, 0.9453, 0.6907], ["Si", "4b", 0.2482, 0.6672, 0.1854], ["N", "2a", 0, 0.414, 0.5951], ["N", "2a", 0, 0.5746, 0.0965], ["N", "2a", 0, 0.8093, 0.8461], ["N", "2a", 0, 0.8255, 0.5299], ["N", "4b", 0.2473, 0.0872, 0.6964], ["N", "4b", 0.2494, 0.556, 0.3573]], "relaxed_in": "r²SCAN", "starting_structure": "a calculated one from the Materials Project"}, "values": {"mean_charges_e": {"Sr": 1.55, "Si": 3.19, "N": -2.38}, "charges_of_unlike_sites_e": {"N1": -2.42, "N2": -2.42, "N3": -2.35, "N4": -2.35, "N5": -2.33, "N6": -2.42}, "mean_basin_volumes_Å3": {"Sr": 17.5, "Si": 3.2, "N": 16.4}}, "ground_state": {"method": "r²SCAN", "program": "our DFT code", "energy_above_hull_meV_per_atom": 0, "magnetic_order": "none"}, "run_times": {"this_property": ["Our DFT code, r²SCAN single point with Bader charges (30 atoms, 120 k-points): 20 s on 16 vCPUs (Intel Xeon)."]}}